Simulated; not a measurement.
{"formula": "SrPdO(PO4)", "space_group": "C2/c", "property": "electric field gradients and quadrupole couplings", "method": {"name": "r²SCAN", "program": "dft", "known_error": "In our tests on 74 crystals, 83 quadrupole couplings of various elements lay typically 10% from the measured ones, and within 25% four times in five, though small ones can be far off."}, "notes": ["The gradients are for atoms at rest. Vzz is the tensor's principal value of largest size. A coupling is the size of eQVzz/h, for the isotope's tabulated quadrupole moment Q (Stone, IAEA, INDC(NDS)-0833, 2021). A site's number counts its element's sites in the structure's order."], "caution": "Some of these results are doubtful; see the notes after them.", "structure": {"cell": {"a": 6.45, "b": 10.47, "c": 6.745, "beta": 114.03}, "sites": [["Sr", "4e", 0, 0.3327, 0.25], ["Pd", "4a", 0, 0, 0], ["P", "4e", 0, 0.6495, 0.25], ["O", "4e", 0, 0.0797, 0.25], ["O", "8f", 0.1188, 0.2702, 0.64], ["O", "8f", 0.1703, 0.4413, 0.9274]], "relaxed_in": "r²SCAN", "starting_structure": "a calculated one from the Alexandria database"}, "values": {"sites": {"Sr": {"Vzz_1e21_V_per_m2": -3.53, "asymmetry": 0.99, "isotope": "87Sr", "quadrupole_coupling_size_MHz": 26.0, "highest_NQR_line_MHz": 3.97}, "Pd": {"Vzz_1e21_V_per_m2": null}, "P": {"Vzz_1e21_V_per_m2": -2.59, "asymmetry": 0.81}, "O1": {"Vzz_1e21_V_per_m2": -7.26, "asymmetry": 0.13, "Vzz_axis": "along b", "isotope": "17O", "quadrupole_coupling_size_MHz": 4.49, "highest_NQR_line_MHz": 1.34}, "O2": {"Vzz_1e21_V_per_m2": 7.79, "asymmetry": 0.03, "Vzz_axis": "towards a neighbouring P", "isotope": "17O", "quadrupole_coupling_size_MHz": 4.82, "highest_NQR_line_MHz": 1.45}, "O3": {"Vzz_1e21_V_per_m2": 10.8, "asymmetry": 0.44, "Vzz_axis": "at 21° to its shortest bond (to P)", "isotope": "17O", "quadrupole_coupling_size_MHz": 6.71, "highest_NQR_line_MHz": 1.94}}}, "ground_state": {"method": "r²SCAN", "program": "dft", "energy_above_hull_meV_per_atom": 96, "magnetic_order": "none"}, "notes_on_the_results": {"notes": ["In 10²¹ V/m², Vzz comes out as −22.6 (asymmetry 0.20) at Pd. That isn't given as a value, since it's what is left of large parts that cancel, on which our codes have disagreed.", "By Löwdin's projections, O1's p orbital along the axis of Vzz holds 1.70 electrons, and the two across it 1.51 each on average; O2's p orbital along the axis of Vzz holds 1.56 electrons, and the two across it 1.75 each on average; O3's p orbital along the axis of Vzz holds 1.52 electrons, and the two across it 1.77 each on average. These counts move charge from anions to cations, so they compare only between sites with like neighbours, and to about 0.03 electron. In our tests such counts followed large changes of a gradient, but not always those of about 10%.", "At Sr and P, a coarser mesh of k-points may change the gradient by up to a quarter, or by 0.04 × 10²¹ V/m² where it is small.", "Where the asymmetry is near 1, Vzz's sign and axis say little."]}, "run_times": {"this_property": ["r²SCAN single point with electric field gradients, 2 runs (16 atoms): 13 s (448 k-points) and 21 s (1,000 k-points) on 16 vCPUs (AMD EPYC).", "r²SCAN single point (16 atoms, 448 k-points, spin-polarised): 66 s on 16 vCPUs (AMD EPYC).", "Together these used 27 vCPU-minutes."]}}